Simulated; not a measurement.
{"formula": "Ge4Se3S", "space_group": "P-1", "property": "a dopant's or impurity's charge states, levels and formation energy", "of": {"defect": "Bi on S's site"}, "series": ["Guests on S's site in Ge4Se3S (P-1)", "Bi on S's site in different crystals"], "results": {"r²SCAN+rVV10": {"method": {"name": "r²SCAN+rVV10 supercell at one k-point, searched from several starting structures in PBEsol, corrected for its size, and set against HSE06's band edges, with the energies of the states that are stable or nearly so from a larger supercell of 144 atoms at four k-points", "program": "VASP 6.6.1 for the supercells and the alignment of the band edges, and our DFT code for the host's permittivities, gap in HSE06 and competing phases, with our own scripts for the search, the relaxations and the size correction", "known_error": "As it's run here, 23 levels of single acceptors were 0.20 eV from measured ones on average, or 48% of their mean depth, and mostly too deep. It gave no value for 1 more, which may be the harder ones. The tests of the method as it's run here weren't blind: the calculation, and our rules for which values count, were refined after results on those cases had been seen, though nothing was fitted to them. With earlier builds and no larger supercell, a blind test missed our pass mark on 15 acceptors, whose depths were 0.20 eV from measured ones on average (75% of the mean depth), and mostly too large. Formation energies were checked only for 8 interstitial 3d metals in Si, and were 0.43 eV (16%) from measured ones on average, and mostly too low.", "formation_energies": "They are VASP's, all raised by 0.02 eV, which is our DFT code's difference from it on single points at a charge of −1, each with its own elements. That is because VASP's PAW files here are lighter."}, "values": {"host_band_gap_in_HSE06_eV": 1.46, "stable_charges": [1, 0, -1], "transition_levels": [{"charges": "+1/0", "above_valence_band_eV": 0.31, "below_conduction_band_eV": 1.15}, {"charges": "0/-1", "above_valence_band_eV": 0.31, "below_conduction_band_eV": 1.14}], "formation_energy_with_fermi_level_at_valence_band_top_eV": {"+3": 2.05, "+2": 1.78, "+1": 1.67, "0": 1.98, "-1": 2.29}, "formation_energy_with_fermi_level_in_mid_gap_eV": 1.56, "growth_for_these_energies": {"favours_the_defect": "most", "chemical_potentials_from_elements_at_0_K_eV": {"Bi": -0.37, "S": -0.6}, "in_equilibrium_with": ["the phases into which the crystal would decompose, in its place", "elemental Ge", "solid GeSe from Alexandria", "solid GeS₂ from the Materials Project", "solid Bi₂Se₃ from the Materials Project"]}, "unpaired_electrons": {"+1": 0, "0": 1, "-1": 0}}, "bader_charges": {"method": "Bader's partition of r²SCAN+rVV10's density in our DFT code, on VASP's structures and spins, in units of e. They are usually much smaller than formal charges.", "by_the_cell's_charge": {"+1": {"guest": 0.22, "atom_that_it_replaces": -0.86, "nearest_neighbours": [{"element": "Ge", "count": 5, "mean_charge": 0.59}, {"element": "Se", "count": 1, "mean_charge": -0.65, "in_the_perfect_crystal": -0.68}]}, "0": {"guest": 0.01, "atom_that_it_replaces": -0.86, "nearest_neighbours": [{"element": "Ge", "count": 6, "mean_charge": 0.59}]}, "−1": {"guest": -0.11, "atom_that_it_replaces": -0.86, "nearest_neighbours": [{"element": "Ge", "count": 6, "mean_charge": 0.56}]}}}, "second_code": {"method": "Our DFT code repeated the stable states in r²SCAN+rVV10 as single points on VASP's structures and spins, with its own PAW files and its own energies of the elements. It then searched each for a lower electronic state, with the spin free and the atoms held. The structures, the band edges, any change in a larger supercell and any hydrogen-like estimate are taken from the first calculation, so those aren't checked.", "levels_above_valence_band": {"(+1/0)": {"VASP_eV": 0.31, "dft_eV": 0.29, "difference_as_percent_of_the_gap": -0.9}, "(0/−1)": {"VASP_eV": 0.31, "dft_eV": 0.32, "difference_as_percent_of_the_gap": 0.5}}, "formation_energy_from_the_elements_in_mid_gap": {"VASP_eV": 1.77, "dft_eV": 1.79, "difference_as_percent": 1.0}, "search_by_charge": {"+1": "It found no state more than 0.05 eV lower.", "0": "It found no state more than 0.05 eV lower.", "−1": "It found no state more than 0.05 eV lower."}}}, "HSE06": {"method": {"name": "HSE06 supercell at one k-point, with the atoms relaxed from where r²SCAN+rVV10 left them after a search in PBEsol, and corrected for its size, with r²SCAN+rVV10's changes of energy in a larger supercell of 144 atoms at four k-points", "program": "Our DFT code, after the semilocal runs in VASP 6.6.1, with our own scripts for the search, the relaxations and the size correction", "known_error": "As it's run here, 22 levels of single acceptors were 0.12 eV from measured ones on average, or 29% of their mean depth. It gave no value for 2 more, which may be the harder ones. The tests of the method as it's run here weren't blind: the calculation, and our rules for which values count, were refined after results on those cases had been seen, though nothing was fitted to them."}, "values": {"host_band_gap_eV": 1.47, "stable_charges": [1, 0, -1], "further_charges_may_be_stable": true, "transition_levels": [{"charges": "+1/0", "above_valence_band_eV": 0.21, "below_conduction_band_eV": 1.26, "doubt": "One of its states may have a widely spread carrier, so it is less sure"}, {"charges": "0/-1", "above_valence_band_eV": 0.47, "below_conduction_band_eV": 0.99, "doubt": "Its hole may be widely spread, which in so small a cell makes it too deep"}]}}, "DD-RSH-CAM": {"method": {"name": "DD-RSH-CAM supercell at one k-point, with the atoms relaxed from where r²SCAN+rVV10 left them after a search in PBEsol, and corrected for its size, with r²SCAN+rVV10's changes of energy in a larger supercell of 144 atoms at four k-points", "program": "Our DFT code, after the semilocal runs in VASP 6.6.1, with our own scripts for the search, the relaxations and the size correction", "known_error": "As it's run here, 20 levels of single acceptors were 0.53 eV from measured ones on average, or 122% of their mean depth, and mostly too deep. We count that as a miss. It gave no value for 4 more, which may be the harder ones. The tests of the method as it's run here weren't blind: the calculation, and our rules for which values count, were refined after results on those cases had been seen, though nothing was fitted to them."}, "values": {"host_band_gap_eV": 1.41, "stable_charges": [1, 0, -1], "further_charges_may_be_stable": true, "transition_levels": [{"charges": "+1/0", "above_valence_band_eV": 0.23, "below_conduction_band_eV": 1.18, "doubt": "One of its states may have a widely spread carrier, so it is less sure"}, {"charges": "0/-1", "above_valence_band_eV": 0.48, "below_conduction_band_eV": 0.93, "doubt": "Its hole may be widely spread, which in so small a cell makes it too deep"}]}}}, "formation_energy_from_the_elements_in_mid_gap": {"about": "The guest comes from its element at 0 K, and any atom that it replaces returns to its own, so no compound limits their chemical potentials. The Fermi level is in the middle of HSE06's gap, and each method has its own lowest charge there. The elements have r²SCAN's structures and magnetic orders in each method, but for weak moments and moves worth under 0.05 eV, and any change that r²SCAN found in a larger supercell is added in each. Unless it's noted otherwise, the r²SCAN and rev-vdW-DF2 values are VASP's, shifted by our DFT code's difference from it on single points in r²SCAN. The HSE06 value comes from the same code and supercells as its levels, with no dispersion forces. The rev-vdW-DF2 value comes from single points in VASP on r²SCAN's structures and spins, at each charge within 0.5 eV of the lowest in r²SCAN. HSE06's and rev-vdW-DF2's formation energies haven't been checked against measurements.", "r²SCAN+rVV10": {"program": "VASP, shifted towards our DFT code", "charge": -1, "energy_eV": 1.79}, "HSE06": {"program": "our DFT code", "charge": -1, "energy_eV": 1.78, "by_charge_with_fermi_level_at_valence_band_top_eV": {"+1": 1.84, "0": 2.04, "−1": 2.52}}, "rev-vdW-DF2": {"program": "VASP, shifted towards our DFT code", "charge": -1, "energy_eV": 1.76}, "agreement": {"on_the_sign": "they agree", "spread_eV": 0.03, "spread_as_percent_of_the_mean_size": 2}}, "explaining_quantities": {"about": "These are for the first supercell, and the charges that came out stable, except those whose energy is only an estimate. Each functional relaxes from the last one's structure, and stops once it's predicted to gain under 8 meV more (16 in r²SCAN, after its first step), so distances may be a few hundredths of an Å off its own minimum, or still the last one's. One k-point can split bonds that should be equal, by as much as 6% for a soft centre in a narrow gap, and so a splitting of that size doesn't show a real distortion. A guest's move off its site may be false too. Orbitals are Kohn–Sham ones at the supercell's one k-point, which misses the band edges, and count from that functional's own valence-band top with no correction for the cell's charge, so they aren't transition levels. The nearest atoms needn't all be bonded.", "host_band_edges_on_r²SCAN+rVV10's_structure_with_the_mean_potentials_aligned": {"r²SCAN+rVV10": {"valence_band_top_eV": 0.0, "conduction_band_bottom_eV": 1.1}, "HSE06": {"valence_band_top_eV": -0.16, "conduction_band_bottom_eV": 1.3}}, "host_static_permittivity_in_r²SCAN_principal_values": [17.0, 17.6, 21.9], "r²SCAN+rVV10": {"moments_and_shares": "within VASP's atomic spheres", "nearest_atoms_of_the_replaced_atom_Å": {"Ge": [2.44, 2.44, 2.45]}, "by_charge": {"+1": {"nearest_atoms_Å": {"Ge": [2.77, 2.84, 3.29, 3.3, 3.31, 3.43], "Se": [2.99]}, "guest_off_its_site_Å": 0.42, "largest_move_of_a_host_atom_Å": 0.83, "the_cell's_moment_μB": 0, "highest_filled_orbital": {"eV": 0.07, "percent_on_the_guest": 19}, "lowest_empty_orbital": {"eV": 0.84, "percent_on_the_guest": 30}}, "0": {"nearest_atoms_Å": {"Ge": [2.77, 2.77, 2.83, 3.31, 3.32, 3.35]}, "guest_off_its_site_Å": 0.17, "largest_move_of_a_host_atom_Å": 0.4, "the_cell's_moment_μB": 1, "moment_on_the_guest_μB": 0.25, "highest_filled_orbital": {"eV": 0.12, "percent_on_the_guest": 20}, "lowest_empty_orbital": {"eV": 0.39, "percent_on_the_guest": 28}}, "-1": {"nearest_atoms_Å": {"Ge": [2.75, 2.76, 2.8, 3.1, 3.33, 3.34]}, "guest_off_its_site_Å": 0.25, "largest_move_of_a_host_atom_Å": 0.26, "the_cell's_moment_μB": 0, "highest_filled_orbital": {"eV": 0.14, "percent_on_the_guest": 20}, "lowest_empty_orbital": {"eV": 1.21, "percent_on_the_guest": 2}}}}, "HSE06": {"moments_and_shares": "Hirshfeld's and Voronoi's, in our DFT code", "nearest_atoms_of_the_replaced_atom_Å": {"Ge": [2.43, 2.43, 2.43]}, "by_charge": {"+2": {"is_settled": false, "nearest_atoms_Å": {"Ge": [2.79, 2.88, 3.33, 3.35, 3.41, 3.45], "Se": [2.89]}, "guest_off_its_site_Å": 0.47, "largest_move_of_a_host_atom_Å": 1.02, "the_cell's_moment_μB": 1, "moment_on_the_guest_μB": 0.26, "highest_filled_orbital": {"eV": 0.06}, "lowest_empty_orbital": {"eV": 0.46, "percent_on_the_guest": 20}}, "+1": {"nearest_atoms_Å": {"Ge": [2.78, 2.84, 3.3, 3.31, 3.32, 3.42], "Se": [2.93]}, "guest_off_its_site_Å": 0.45, "largest_move_of_a_host_atom_Å": 0.84, "the_cell's_moment_μB": 0, "highest_filled_orbital": {"eV": 0.11, "percent_on_the_guest": 15}, "lowest_empty_orbital": {"eV": 1.26, "percent_on_the_guest": 22}}, "0": {"nearest_atoms_Å": {"Ge": [2.76, 2.77, 2.81, 3.33, 3.33, 3.38]}, "guest_off_its_site_Å": 0.17, "largest_move_of_a_host_atom_Å": 0.39, "the_cell's_moment_μB": 1, "moment_on_the_guest_μB": 0.29, "highest_filled_orbital": {"eV": 0.16, "percent_on_the_guest": 17}, "lowest_empty_orbital": {"eV": 0.68, "percent_on_the_guest": 23}}, "-1": {"nearest_atoms_Å": {"Ge": [2.75, 2.76, 2.78, 3.11, 3.34, 3.35]}, "guest_off_its_site_Å": 0.26, "largest_move_of_a_host_atom_Å": 0.26, "the_cell's_moment_μB": 0, "highest_filled_orbital": {"eV": 0.18, "percent_on_the_guest": 16}, "lowest_empty_orbital": {"eV": 1.59, "percent_on_the_guest": 1}}}}, "DD-RSH-CAM": {"moments_and_shares": "Hirshfeld's and Voronoi's, in our DFT code", "nearest_atoms_of_the_replaced_atom_Å": {"Ge": [2.43, 2.44, 2.44]}, "by_charge": {"+2": {"is_settled": false, "nearest_atoms_Å": {"Ge": [2.8, 2.88, 3.33, 3.33, 3.41, 3.44], "Se": [2.92]}, "guest_off_its_site_Å": 0.47, "largest_move_of_a_host_atom_Å": 1.01, "the_cell's_moment_μB": 1, "moment_on_the_guest_μB": 0.22, "highest_filled_orbital": {"eV": 0.08}, "lowest_empty_orbital": {"eV": 0.51, "percent_on_the_guest": 17}}, "+1": {"nearest_atoms_Å": {"Ge": [2.79, 2.85, 3.29, 3.31, 3.31, 3.43], "Se": [2.95]}, "guest_off_its_site_Å": 0.44, "largest_move_of_a_host_atom_Å": 0.84, "the_cell's_moment_μB": 0, "highest_filled_orbital": {"eV": 0.11, "percent_on_the_guest": 15}, "lowest_empty_orbital": {"eV": 1.22, "percent_on_the_guest": 21}}, "0": {"nearest_atoms_Å": {"Ge": [2.78, 2.78, 2.83, 3.32, 3.32, 3.36]}, "guest_off_its_site_Å": 0.18, "largest_move_of_a_host_atom_Å": 0.4, "the_cell's_moment_μB": 1, "moment_on_the_guest_μB": 0.27, "highest_filled_orbital": {"eV": 0.17, "percent_on_the_guest": 16}, "lowest_empty_orbital": {"eV": 0.7, "percent_on_the_guest": 21}}, "-1": {"nearest_atoms_Å": {"Ge": [2.77, 2.77, 2.8, 3.11, 3.34, 3.35]}, "guest_off_its_site_Å": 0.25, "largest_move_of_a_host_atom_Å": 0.27, "the_cell's_moment_μB": 0, "highest_filled_orbital": {"eV": 0.18, "percent_on_the_guest": 15}, "lowest_empty_orbital": {"eV": 1.54, "percent_on_the_guest": 1}}}}}, "structure": {"host": {"relaxed_in": "r²SCAN+rVV10", "relaxed_by": "our DFT code", "cell": {"a": 5.879, "b": 5.879, "c": 11.485, "alpha": 101.76, "beta": 102.22, "gamma": 100.71}, "sites": [["Ge", "2i", 0.1277, 0.246, 0.1248], ["Ge", "2i", 0.2418, 0.616, 0.6208], ["Ge", "2i", 0.2437, 0.8702, 0.3798], ["Ge", "2i", 0.3627, 0.2547, 0.8678], ["Se", "2i", 0.2075, 0.697, 0.1512], ["Se", "2i", 0.2975, 0.8064, 0.8498], ["Se", "2i", 0.3033, 0.2989, 0.3545], ["S", "2i", 0.1889, 0.2112, 0.6502]], "starting_structure": "an ordered model of a disordered alloy, made by putting other elements into a structure from the Materials Project or the Crystallography Open Database and relaxing it with the learned potential PET-OMat"}, "defect_in_r²SCAN+rVV10": {"supercell_vectors_Å": [[-11.759, 0.017, -0.021], [3.539, -2.952, -10.849], [-3.71, -11.548, 0.007]], "the_16_nearest_atoms_from_the_guest_by_charge_Å": {"+1": [["Ge", -2.75, -0.1, -0.3], ["Ge", -0.15, 2.83, -0.04], ["Se", 0.3, -2.24, 1.95], ["Ge", 0.6, -0.07, 3.23], ["Ge", 1.23, -0.88, -2.93], ["Ge", 3.3, 0.0, -0.26], ["Ge", 1.03, -3.18, -0.77], ["S", -1.15, -1.25, -3.24], ["Se", 1.15, 1.66, -3.1], ["Se", -2.67, -2.6, 0.04], ["Se", 2.94, 0.37, 2.32], ["Se", -3.06, 0.35, 2.19], ["Se", 2.32, 3.26, 0.11], ["Se", -0.62, 3.32, 2.35], ["Ge", -2.21, 2.15, -2.82], ["Se", 3.4, -2.55, -0.03]], "0": [["Ge", -0.11, 2.74, -0.38], ["Ge", -2.71, -0.42, -0.42], ["Ge", 0.49, -0.38, 2.76], ["Ge", 3.3, -0.25, -0.15], ["Ge", 0.87, -3.2, -0.14], ["Ge", 1.25, -1.08, -2.92], ["Se", -3.02, 0.08, 2.1], ["Se", -0.6, 2.99, 2.14], ["Se", 1.21, 1.46, -3.22], ["S", -1.13, -1.48, -3.26], ["Se", 0.5, -2.89, 2.37], ["Se", 2.96, 0.08, 2.36], ["Se", 2.39, 2.99, 0.04], ["Se", -2.51, -2.91, 0.03], ["Ge", -2.15, 1.89, -2.88], ["Se", 3.37, -2.78, 0.04]], "-1": [["Ge", -0.14, 2.74, -0.2], ["Ge", -2.72, -0.36, -0.2], ["Ge", 0.41, -0.29, 2.76], ["Ge", 1.23, -1.01, -2.66], ["Ge", 0.88, -3.21, -0.06], ["Ge", 3.33, -0.25, -0.09], ["S", -1.13, -1.46, -3.14], ["Se", 1.23, 1.51, -3.11], ["Se", 0.49, -2.85, 2.46], ["Se", 2.91, 0.09, 2.43], ["Se", -2.53, -2.87, 0.16], ["Se", -3.06, 0.09, 2.3], ["Se", 2.39, 2.99, 0.16], ["Se", -0.58, 3.04, 2.31], ["Ge", -2.13, 1.9, -2.75], ["Se", 3.38, -2.78, 0.17]]}}}, "notes": {"on all the methods": ["Charges from +3 to −1 were calculated, in a supercell of 64 atoms whose images lie 11.8 Å apart. There, at one mean-value k-point, away from Γ, VASP relaxed 77 defect structures with PBEsol, and then, with r²SCAN+rVV10, the best at each charge that the defect held. A relaxation stops, often at its first step in the second functional, once it is predicted to gain under 4 meV more in the first or 8 meV in the second (16 after its first step), and that gain is counted. One that runs out of steps may have up to 50 meV left. The size correction (after Kumagai and Oba) uses a static permittivity of 17 to 22 by axis. Of the structures in PBEsol, 36 began from random distortions, at charges of +3, +2, +1, 0 and −1. Where PBEsol left other forms near the best there, the lowest few were relaxed in r²SCAN+rVV10 too. Last, six in PBEsol began from the best structure of a nearby charge. That stage found no clearly lower state that is counted. Since the first supercell's size can decide between close structures, one more of them, at a charge of +2, was relaxed in r²SCAN+rVV10 in a larger one too. No clearly lower state came of that.", "Only the nearest neighbours are listed, so longer bonds may be left out.", "Every value leaves out spin–orbit coupling, which in r²SCAN+rVV10 hardly changes the host's gap.", "The host was relaxed with its symmetry kept. On a coarser k-mesh that both codes took, VASP's gap with the supercell's PAW files differs from our DFT code's in HSE06 by −0.006 eV (−0.4%), and in DD-RSH-CAM by +0.026 eV (+1.8%).", "DD-RSH-CAM's share of exact exchange comes from the electronic permittivity in r²SCAN, and wasn't made self-consistent. Fitted to the screening in the random-phase approximation on r²SCAN's bands, its inverse range is 1.24 Å⁻¹.", "The search can still miss a lower structure. In 91 settled defects of a random sample, twelve further random starting structures at each charge that they held lowered the least energy at some Fermi level by over 0.1 eV in 11, in r²SCAN's first supercell. The median of those falls was 0.4 eV (17% of the gap), and the largest 1.9 eV. Counting unstable charges too, 27 of 424 states fell by over 0.1 eV. This record's values include no such further random structures.", "To scale any error here, 0.1 eV is 6.9% of this crystal's gap in HSE06. The tests and other runs of ours that the methods' notes cite mostly used earlier builds of the programs."], "on r²SCAN+rVV10": ["Aligned by the mean electrostatic potential, HSE06's valence-band top lies 0.16 eV below r²SCAN+rVV10's, and its conduction-band bottom 0.19 eV above r²SCAN+rVV10's, whose gap is 1.10 eV with the supercell's settings. Unless it is said below, a deep level stays put while those edges move, so its depth changes by that edge's shift.", "With r²SCAN+rVV10, VASP also relaxed the states that are stable or nearly so in a larger supercell, of 144 atoms whose images lie 15.6 Å apart, and corrected them likewise. That changed their energies by +0.13 eV at +2, +0.07 eV at +1, +0.01 eV at 0 and +0.01 eV at −1. In that cell they and the perfect crystal were last relaxed with four k-points in place of one, which by itself changed their energies by up to 0.04 eV, except that a state with a trapped or a widely spread carrier kept one, and takes that change from a state without it. The results include those changes, while the structures and the relaxation that follows a capture are the first cell's. Any other charge takes the change of the nearest one that was repeated. Counting from the valence-band top, the first cell alone gave (+1/−1) at 0.34 eV.", "At a charge of 0 the hole has a wide orbital made of the band's own states, so that hole's energy is counted from the valence-band top, and moves with it from r²SCAN to HSE06.", "At a charge of −1, it has 6 Ge at 2.75 to 3.34 Å, where S had 5 Ge at 2.43 to 3.53 Å. At a charge of 0, with one unpaired electron and 35% of the atoms' spin on one Bi, it has 6 Ge at 2.77 to 3.35 Å, where S had 4 Ge at 2.43 to 3.45 Å. At a charge of +1, it has 5 Ge at 2.77 to 3.31 Å and 1 Se at 2.99 Å, where S had 4 Ge at 2.43 to 3.45 Å, and lies 0.4 Å off the site, and one Ge atom has moved 0.8 Å away from the defect's site.", "These energies put the crystal 31 meV per atom above its competing phases of other formulas, so it is taken as level with them, which narrows the chemical potentials' range or fixes them.", "The following capture's numbers are only for information, and aren't settled, since a carrier has a wide orbital, which so small a cell confines. At a charge of 0 the defect can capture an electron from the conduction-band bottom, which frees 1.14 eV. The atoms then move, by 3.7 amu^½ Å in mass-weighted distance, and give 0.19 eV to phonons, so the emission peaks at 0.96 eV. Of that relaxation, 0.05 eV is the correction for the cell's size, mostly for the ions' polarisation beyond it. The motion and its forces are only those within the cell. By the forces that set off that motion, the phonons' mean energy is 15 meV, and so the Huang–Rhys factor is 12. That makes the band 0.13 eV wide at half its height in the cold, and 0.24 eV at 300 K. The two states' parabolas cross 1.2 eV up, which is the classical barrier to capture without light. Any error in HSE06's gap passes into these energies.", "Spin–orbit coupling is left out, and could move a level in the 6p shell of Bi by half an eV or more, though hardly one in its 6s shell.", "At a charge of +3 and +2, where it isn't stable, the last carriers may be the band's own, which only so small a cell holds near the defect. The charge 0 is stable by only 0.01 eV, which is within this method's error, so it may not be stable at all.", "The chemical potentials rest on energies at 0 K in r²SCAN+rVV10, by our DFT code, of the elements, the host and any competing phases, each relaxed within its symmetry and searched for lower magnetic states in small cells. Those phases were picked from lists of known and predicted crystals by earlier calculations and learned potentials' estimates, so one may have been missed. Unmeasured cells that seem to be only the host with a little of the guest weren't counted."], "on HSE06": ["Our DFT code then relaxed the perfect cell and six of the defect's structures in HSE06, on the same lattice but without dispersion forces. The perfect cell's atoms moved by up to 0.02 Å, which gained 0.02 eV, and the defect's structures were given the same moves beforehand. The valence-band top and the gap of 1.47 eV are HSE06's by our DFT code for the crystal's own cell, whose atoms were relaxed likewise, but on a k-mesh and with its symmetry kept. That widened the gap by 0.01 eV.", "A carrier is widely spread in the hybrid. In so small a cell such a hole's exchange with itself and the size correction tend to make its level too deep, and it may really be shallow. The levels beside a charge of +2 aren't settled.", "A charge of +2 isn't counted, since its last carriers are probably the band's own, which only so small a cell holds near the defect.", "At each structure's end our DFT code searched for a lower electronic state, with the net spin free. The atoms were held in that search, so it can miss a state that is lower only once they have moved. For the states that count it found none more than 0.03 eV lower.", "With r²SCAN+rVV10, VASP also relaxed the states that are stable or nearly so in a larger supercell, of 144 atoms whose images lie 15.6 Å apart, and corrected them likewise. That changed their energies by +0.13 eV at +2, +0.07 eV at +1, +0.01 eV at 0 and +0.01 eV at −1. In that cell they and the perfect crystal were last relaxed with four k-points in place of one, which by itself changed their energies by up to 0.04 eV, except that a state with a trapped or a widely spread carrier kept one, and takes that change from a state without it. HSE06 wasn't run in that cell, and its energies at those charges are given the same changes. Any other charge takes the change of the nearest one that was repeated.", "As the Fermi level rises through the gap, the defect's charge seems to go from +2 to +1, then 0, then −1. (+2/+1) isn't settled, and came out 0.03 eV above the valence-band top and 1.44 eV below the conduction-band bottom. (+1/0) lies 0.21 eV above the valence-band top and 1.26 eV below the conduction-band bottom. (0/−1) lies 0.47 eV above the valence-band top and 0.99 eV below the conduction-band bottom.", "Counting from the valence-band top, the study from r²SCAN+rVV10's energies, in HSE06's gap of 1.46 eV on r²SCAN's structure, has (+1/0) at 0.31 eV; (0/−1) at 0.31 eV.", "At a charge of −1, it has 6 Ge at 2.75 to 3.35 Å, where S had 5 Ge at 2.42 to 3.55 Å, and lies 0.3 Å off the site. At a charge of 0, with one unpaired electron, it has 5 Ge at 2.76 to 3.33 Å, where S had 3 Ge at 2.43 Å. At a charge of +1, it has 5 Ge at 2.78 to 3.32 Å and 1 Se at 2.93 Å, where S had 4 Ge at 2.42 to 3.46 Å, and lies 0.5 Å off the site, and one Ge atom has moved 0.8 Å away from the defect's site. At a charge of +2, with one unpaired electron, it has 4 Ge at 2.79 to 3.35 Å and 1 Se at 2.89 Å, where S had 5 Ge at 2.42 to 3.55 Å (of which 1 Ge is now 3.45 Å away), and lies 0.5 Å off the site, and one Ge atom has moved 1.0 Å away from the defect's site.", "The defect's own relaxation in HSE06 gained 0.03 eV at +3, 0.03 eV at +2, 0.03 eV at +1, 0.02 eV at 0 and 0.02 eV at −1. At a charge of +2 a carrier has a wide orbital, which in so small a cell gains up to 0.09 eV too much by exchange with itself, so it may be bound that much less.", "The following capture's numbers are only for information, and aren't settled, since a carrier has a wide orbital, which so small a cell confines. At a charge of 0 the defect can capture an electron from the conduction-band bottom, which frees 0.99 eV. The atoms then move, by 3.8 amu^½ Å in mass-weighted distance, and give 0.21 eV to phonons, so the emission peaks at 0.79 eV. Of that relaxation, 0.05 eV is the correction for the cell's size, mostly for the ions' polarisation beyond it. The motion and its forces are only those within the cell. By the forces that set off that motion, the phonons' mean energy is 16 meV, and so the Huang–Rhys factor is 13. That makes the band 0.14 eV wide at half its height in the cold, and 0.25 eV at 300 K. The two states' parabolas cross 0.75 eV up, which is the classical barrier to capture without light. Any error in HSE06's gap passes into these energies.", "Spin–orbit coupling is left out, and could move a level in the 6p shell of Bi by half an eV or more, though hardly one in its 6s shell. That near the valence-band top, and at so high a charge, (+2/+1) may not lie in the gap at all, given the error of the correction for the cell's size."], "on DD-RSH-CAM": ["Our DFT code then relaxed the perfect cell and six of the defect's structures in DD-RSH-CAM, on the same lattice but without dispersion forces. The perfect cell's atoms moved by up to 0.02 Å, which gained 0.01 eV, and the defect's structures were given the same moves beforehand. The valence-band top and the gap of 1.41 eV are DD-RSH-CAM's by our DFT code for the crystal's own cell, whose atoms were relaxed likewise, but on a k-mesh and with its symmetry kept. That hardly changed the gap. DD-RSH-CAM's share of exact exchange falls from 100% at short range to 8% at long range, which is the inverse of the crystal's electronic permittivity, and is half way between at 0.4 Å.", "A carrier is widely spread in the hybrid. In so small a cell such a hole's exchange with itself and the size correction tend to make its level too deep, and it may really be shallow. The levels beside a charge of +2 aren't settled.", "A charge of +2 isn't counted, since its last carriers are probably the band's own, which only so small a cell holds near the defect.", "At each structure's end our DFT code searched for a lower electronic state, with the net spin free. The atoms were held in that search, so it can miss a state that is lower only once they have moved. For the states that count it found none more than 0.03 eV lower.", "With r²SCAN+rVV10, VASP also relaxed the states that are stable or nearly so in a larger supercell, of 144 atoms whose images lie 15.6 Å apart, and corrected them likewise. That changed their energies by +0.13 eV at +2, +0.07 eV at +1, +0.01 eV at 0 and +0.01 eV at −1. In that cell they and the perfect crystal were last relaxed with four k-points in place of one, which by itself changed their energies by up to 0.04 eV, except that a state with a trapped or a widely spread carrier kept one, and takes that change from a state without it. DD-RSH-CAM wasn't run in that cell, and its energies at those charges are given the same changes. Any other charge takes the change of the nearest one that was repeated.", "As the Fermi level rises through the gap, the defect's charge seems to go from +2 to +1, then 0, then −1. (+2/+1) isn't settled, and came out 0.06 eV above the valence-band top and 1.35 eV below the conduction-band bottom. (+1/0) lies 0.23 eV above the valence-band top and 1.18 eV below the conduction-band bottom. (0/−1) lies 0.48 eV above the valence-band top and 0.93 eV below the conduction-band bottom.", "Counting from the valence-band top, the study from r²SCAN+rVV10's energies, in HSE06's gap of 1.5 eV, has (+1/0) at 0.31 eV; (0/−1) at 0.31 eV. That puts (+1/0) 1.15 eV and (0/−1) 1.14 eV below HSE06's conduction-band bottom.", "At a charge of −1, it has 6 Ge at 2.77 to 3.35 Å, where S had 5 Ge at 2.43 to 3.54 Å. At a charge of 0, with one unpaired electron, it has 6 Ge at 2.78 to 3.36 Å, where S had 4 Ge at 2.43 to 3.45 Å. At a charge of +1, it has 5 Ge at 2.79 to 3.31 Å and 1 Se at 2.95 Å, where S had 4 Ge at 2.43 to 3.45 Å, and lies 0.4 Å off the site, and one Ge atom has moved 0.8 Å away from the defect's site. At a charge of +2, with one unpaired electron, it has 5 Ge at 2.80 to 3.41 Å and 1 Se at 2.92 Å, where S had 5 Ge at 2.43 to 3.53 Å (of which 1 Ge is now 3.44 Å away), and lies 0.5 Å off the site, and one Ge atom has moved 1.0 Å away from the defect's site.", "The defect's own relaxation in DD-RSH-CAM gained 0.03 eV at +3, 0.02 eV at +2, 0.02 eV at +1, 0.02 eV at 0 and 0.02 eV at −1. At a charge of +2 a carrier has a wide orbital, which in so small a cell gains up to 0.13 eV too much by exchange with itself, so it may be bound that much less.", "The following capture's numbers are only for information, and aren't settled, since a carrier has a wide orbital, which so small a cell confines. At a charge of 0 the defect can capture an electron from the conduction-band bottom, which frees 0.93 eV. The atoms then move, by 3.6 amu^½ Å in mass-weighted distance, and give 0.19 eV to phonons, so the emission peaks at 0.74 eV. Of that relaxation, 0.05 eV is the correction for the cell's size, mostly for the ions' polarisation beyond it. The motion and its forces are only those within the cell. By the forces that set off that motion, the phonons' mean energy is 16 meV, and so the Huang–Rhys factor is 11. That makes the band 0.13 eV wide at half its height in the cold, and 0.23 eV at 300 K. The two states' parabolas cross 0.74 eV up, which is the classical barrier to capture without light. Any error in DD-RSH-CAM's gap passes into these energies.", "Spin–orbit coupling is left out, and could move a level in the 6p shell of Bi by half an eV or more, though hardly one in its 6s shell. That near the valence-band top, and at so high a charge, (+2/+1) may not lie in the gap at all, given the error of the correction for the cell's size."]}, "run_times": ["HSE06 single point, with a search for lower states, in our DFT code, 2 runs (64 atoms): 115 to 206 s each on 8 vCPUs (AMD EPYC).", "HSE06 relaxation, with a search for lower states, in our DFT code, 7 runs (64 atoms): 131 to 1,184 s each on 8 vCPUs (AMD EPYC, Intel Xeon).", "HSE06 band edges of the host in our DFT code (16 atoms): 18 s on 16 vCPUs (AMD EPYC).", "HSE06 relaxation of the host's own cell in our DFT code (16 atoms): 236 s on 8 vCPUs (Intel Xeon).", "HSE06 band edges of the host in our DFT code (16 atoms): 35 s on 8 vCPUs (AMD EPYC).", "DD-RSH-CAM single point, with a search for lower states, in our DFT code, 2 runs (64 atoms): 157 to 311 s each on 8 vCPUs (AMD EPYC).", "DD-RSH-CAM relaxation, with a search for lower states, in our DFT code, 7 runs (64 atoms): 286 to 2,444 s each on 8 vCPUs (AMD EPYC, Intel Xeon).", "DD-RSH-CAM band edges of the host in our DFT code (16 atoms): 32 s on 16 vCPUs (AMD EPYC).", "DD-RSH-CAM relaxation of the host's own cell in our DFT code (16 atoms): 495 s on 8 vCPUs (Intel Xeon).", "DD-RSH-CAM band edges of the host in our DFT code (16 atoms): 177 s on 8 vCPUs (Intel Xeon).", "HSE06 single point of a reference in our DFT code, 2 runs (2 to 32 atoms): 16 to 44 s each on 8 vCPUs (AMD EPYC).", "r²SCAN+rVV10 single point, with a search for lower states, in our DFT code, 4 runs (64 atoms): 65 to 227 s each on 8 vCPUs (AMD EPYC, Intel Xeon).", "r²SCAN+rVV10 single point of a reference in our DFT code, 2 runs (2 to 32 atoms): 9 to 14 s each on 8 vCPUs (Intel Xeon)."]}